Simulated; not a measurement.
{"subject": "A step of wet etching: the In–N bond of In(OH)F(H₂O)–NHIn(OH)₂(H₂O), attacked in water by OH⁻, with 3 further water molecules", "context": "The cluster is a free molecule that stands for one site of InN, with no lattice to hold it. A metal starts with at most four neighbours here, fewer than it has in many solids, and so may react far more easily than its film. Its levels include its uptake of water, which is taken to be fast, so they aren't like for like with a nonmetal's. It can take up only the case's own few waters, which it shares with any second metal, so it may still have too few. The etchant is met in TMAH, KOH and ammonia baths. Clusters and etchants are crossed systematically, so this needn't be a workable etch, and one step's rate isn't a film's etch rate.", "cluster_smiles": "[OH][In]([OH])(<-[OH2])[NH:2][In:1]([OH])(<-[OH2])[F]", "etchant_smiles": "[OH-:3]", "numbered_atoms": "1 is the centre, 2 leaves it, and 3 or an atom like it attacks. Protons on N, O, S and halogens are free to move, so the names are of the starting forms.", "total_charge": -1, "method": {"search": "A learned potential (OrbMol-v2), with a correction for the solvent that we fitted to DFT, searched at random for the complexes, intermediates and saddles, with protons passing directly or by way of the other molecules. It kept only paths on which the named etchant breaks the named bond, though a water may bind the centre too, and which leave the cluster's other bonds whole. So an attack by another of the molecules, on another bond or on a capping group may be faster. It also left out structures with a further bridge to a metal, which can be much lower. Most of that search ran on a quicker network that we taught to copy the potential, which then refined the lowest. A second search tried more of the waters on each metal, and other ways of sharing them and their protons, at the minima and saddles of the likelier paths, and a third did so again at those that then seemed to decide the barrier. DFT converged those that seemed clearly lower, and ωB97M-V chose among them. B3LYP-D4 binds each of a metal's ligands about 10 kJ/mol more weakly than ωB97M-V. That, and its liking for H₃O⁺, were then allowed for in choosing those forms, the paths and the side wells. All structures are closed shells, so no path by way of radicals, or of the solid's own electrons and holes, was searched.", "structures_and_vibrations": "B3LYP-D4 in PySCF, in a C-PCM continuum of water with SMD's radii (but at least 2 Å for metals), then converged the lowest candidates, followed each saddle downhill to both its ends by relaxations in short steps, and gave the vibrations, by differences of its forces. Its basis is def2-SVP on H to F, and def2-TZVP on heavier atoms without the main groups' f functions, with diffuse functions on N, chalcogens and halogens. Every structure, vibration and energy here is from DFT or beyond. ", "energies": "Final energies are single points by PySCF, in the def2-TZVPD basis with density fitting, in SMD's continuum of water at 25 °C, with SMD18's radii for Br and I and at least 2 Å for each metal. Elements past Kr have def2's scalar-relativistic core potentials, and there is no other relativity, no spin–orbit coupling and no counterpoise correction. The second continuum is C-PCM, with 1.2 times the van der Waals radii (1.32 Å for H, and at least 2.4 Å for metals) and no surface tensions. The values in a vacuum are on the same structures. There most ions with two or more negative charges don't bind their last electrons, which only the basis holds in. CCSD(T) is a composite estimate of its basis limit in a vacuum, with ωB97M-V's solvation energy added: Hartree–Fock in quadruple zeta, MP2's correlation extrapolated from triple and quadruple zeta (both by PySCF), and Psi4's DLPNO-CCSD(T) less its local MP2 in triple zeta, with its normal cut-offs, but for a tight one on pairs and looser ones on triples. The bases are jun-cc-pV(n+d)Z for H, B to F and Al to Cl, cc-pwCVnZ for the d block, and aug-cc-pwCVnZ less its highest diffuse shell for the heavier p block, with core potentials from Cu on. The d block's outer cores and the heavier p block's d shells are correlated, and other cores are frozen. On 14 small reactions of ours, the local approximation was 0.014 eV (0.6% of their mean size) from canonical CCSD(T) on average, and at most 0.04 eV (3%), and bound every complex a little too weakly.", "charges_and_bond_orders": "Charges, Wiberg's bond orders (both in intrinsic atomic orbitals) and frontier levels are ωB97M-V's in SMD. Atoms are numbered by their lines in that point's own structure, and angles are in degrees.", "free_energies": "A free energy adds to each method's energy the zero-point and thermal terms of a rigid rotor and harmonic oscillator, with Grimme's free-rotor entropy for soft modes, at 1 mol/L. Each state is the lowest arrangement that was found for it, with no symmetry number or entropy of conformers, so values are for one bond. Changes of conformer and of hydrogen bonds, the moves of protons away from an intermediate's centre or within the reactants' and products' complexes, and a metal's uptake of water are all taken to be fast.", "barriers_and_rates": "The barrier is the largest rise in free energy along the path, from the separate reactants, their complex, or any intermediate that is reached before that rise's top. B3LYP-D4, with estimated thermal terms, judges which minima off the path are so reached. But where such a minimum seemed deep enough to raise the barrier, and its way in lay within about 30 kJ/mol of that top, ωB97M-V at 25 °C settles it for all methods. Every method's barrier is along the path that is lowest by ωB97M-V, which needn't be its own lowest. Rates are Eyring's, with no tunnelling or recrossing. The continuum is that of pure water at 25 °C at every temperature, which is a rough stand-in for a hot or concentrated bath, and its own entropy is counted in the energy. Bringing molecules together costs a gas's entropy here, so a barrier from the separate reactants probably grows too fast with temperature, by roughly 15 kJ/mol in 100 K, and these rates give no reliable activation energy."}, "known_errors": "These calculations missed their check against measurements, in every method. On 31 measured rates of molecules in water, ωB97M-V's barriers are 13 kJ/mol (17%) off on average, which is over a hundredfold in rate. It orders 49 of 53 clearly different pairs of molecules' rates rightly, but its differences are about as far off as the measured ones are large. Against 19 etch rates of Si, Ge and their compounds, each taken as one site's barrier, it's 27 kJ/mol (30%) off, and orders only 16 of 21 clear pairs rightly, so it doesn't predict selectivities. Its 22 activation energies are 30 kJ/mol (51%) too low on average. No molecule tested an oxidation, fluoride's attack on Si, or any bond of Si or Ge but Si–O, and nothing tested HfO₂, ZrO₂, a low-k film or any III–V compound but AlN. For metals, ωB97M-V's barriers are 15 kJ/mol (29%) too low on average for eight exchanges on dissolved Al and Ga. Against nine etch rates of metals' oxides they are 44 (54%) too low, and order only 8 of 14 clear pairs rightly. Water's own path also runs in such a bath, so a barrier above water's doesn't mean that this etchant slows the step. In our own tests, three new searches in place of the one, with an earlier and less thorough way of following them up, moved 102 barriers by 4 kJ/mol (6%) on average, 13 of them by over 10, and by at most 26. Converging and vibrating the structures again in a triple-zeta basis on every atom moved 21 smaller cases' barriers by 1.2 kJ/mol (1.4%) on average, and by at most 4. The forces leave out the grid's response. Adding it, on a finer grid, moved 34 structures' free energies by 0.3 kJ/mol on average (0.4% of a typical barrier), and by at most 3.", "separate_reactants": {"about": "The zero of every level is the cluster alone at 1 mol/L, and the etchant together with its waters at 1 mol/L, each in the continuum. The cluster's form has NH₂(In)(In) and OH(In) in place of the named form's NH(In)(In) and OH₂(In), since none was found that is clearly lower by ωB97M-V. Its metal has taken up no more water there, so the other levels include any that it then binds.", "cluster": {"centre": "In6", "centre's_charge": 1.67, "centre's_neighbours": [{"atoms": "In6–N5", "group": "NH₂(In), which leaves", "length_ang": 2.165, "bond_order": 0.48, "charge": -1.01, "hydrogen_bonds_accepted": 0}, {"atoms": "In6–O7", "group": "OH", "length_ang": 2.083, "bond_order": 0.5, "charge": -0.91, "hydrogen_bonds_accepted": 1, "angle_from_the_leaving_atom": 106}, {"atoms": "In6–O8", "group": "OH", "length_ang": 2.049, "bond_order": 0.61, "charge": -0.99, "hydrogen_bonds_accepted": 0, "angle_from_the_leaving_atom": 118}, {"atoms": "In6–F9", "group": "F", "length_ang": 2.049, "bond_order": 0.46, "charge": -0.71, "hydrogen_bonds_accepted": 0, "angle_from_the_leaving_atom": 105}], "highest_filled_eV": -10.74, "lowest_empty_eV": -0.1, "imaginary_modes_counted_as_real_per_cm": ["30i"]}, "etchant_with_its_waters": {"molecules": "OH⁻ + 3 H₂O", "highest_filled_eV": -9.85}}, "mechanism": "hydrolysis, in which the metal's uptake of water isn't counted as a step of its own", "lowest_path_found": [{"point": "the reactants' complex", "molecules": "In₂H₁₃NO₈F⁻ + H₂O", "free_energy_at_25_C_kJ_per_mol": {"ωB97M-V": -60.5, "PBE0-D3(BJ)": -40.4, "r²SCAN-D4": -69.0, "LC-ωPBE-D3(BJ)": -43.6, "ωB97M-V in C-PCM": -95.7}, "energy_without_thermal_terms_by_ωB97M-V_kJ_per_mol": -151.0, "centre": "In6", "centre's_charge": 1.53, "centre's_neighbours": [{"atoms": "In6–N5", "group": "NH₂(In), which leaves", "length_ang": 2.214, "bond_order": 0.43, "charge": -1.01, "hydrogen_bonds_accepted": 0}, {"atoms": "In6–O7", "group": "OH₂", "length_ang": 2.332, "bond_order": 0.25, "charge": -0.78, "hydrogen_bonds_accepted": 0, "angle_from_the_leaving_atom": 91}, {"atoms": "In6–O8", "group": "OH", "length_ang": 2.107, "bond_order": 0.52, "charge": -1.03, "hydrogen_bonds_accepted": 0, "angle_from_the_leaving_atom": 168}, {"atoms": "In6–F9", "group": "F", "length_ang": 2.121, "bond_order": 0.39, "charge": -0.75, "hydrogen_bonds_accepted": 0, "angle_from_the_leaving_atom": 91}, {"atoms": "In6–O11", "group": "OH₂", "length_ang": 2.408, "bond_order": 0.21, "charge": -0.75, "hydrogen_bonds_accepted": 0, "angle_from_the_leaving_atom": 82}, {"atoms": "In6–O12", "group": "OH", "length_ang": 2.154, "bond_order": 0.42, "charge": -0.95, "hydrogen_bonds_accepted": 1, "angle_from_the_leaving_atom": 91}]}, {"point": "saddle 1", "what": "Between the two ends of its descents, In6–N5 breaks.", "unstable_mode_per_cm": "108i", "that_mode_mostly_changes": ["N5–In6"], "free_energy_at_25_C_kJ_per_mol": {"ωB97M-V": 6.7, "PBE0-D3(BJ)": 14.2, "r²SCAN-D4": -3.7, "LC-ωPBE-D3(BJ)": 20.8, "ωB97M-V in C-PCM": -29.6}, "energy_without_thermal_terms_by_ωB97M-V_kJ_per_mol": -84.2, "centre": "In6", "centre's_charge": 1.58, "centre's_neighbours": [{"atoms": "In6–N5", "group": "NH₂(In), which leaves", "length_ang": 3.145, "bond_order": 0.09, "charge": -1.03, "hydrogen_bonds_accepted": 1}, {"atoms": "In6–O7", "group": "OH", "length_ang": 2.058, "bond_order": 0.56, "charge": -0.96, "hydrogen_bonds_accepted": 1, "angle_from_the_leaving_atom": 91}, {"atoms": "In6–O8", "group": "OH", "length_ang": 2.088, "bond_order": 0.51, "charge": -0.93, "hydrogen_bonds_accepted": 1, "angle_from_the_leaving_atom": 81}, {"atoms": "In6–F9", "group": "F", "length_ang": 2.069, "bond_order": 0.44, "charge": -0.73, "hydrogen_bonds_accepted": 0, "angle_from_the_leaving_atom": 162}, {"atoms": "In6–O12", "group": "OH", "length_ang": 2.072, "bond_order": 0.54, "charge": -0.96, "hydrogen_bonds_accepted": 1, "angle_from_the_leaving_atom": 63}]}, {"point": "the products' complex", "molecules": "InH₁₀NO₅ + InH₅O₄F⁻", "free_energy_at_25_C_kJ_per_mol": {"ωB97M-V": -75.0, "PBE0-D3(BJ)": -52.0, "r²SCAN-D4": -85.8, "LC-ωPBE-D3(BJ)": -60.6, "ωB97M-V in C-PCM": -107.8}, "energy_without_thermal_terms_by_ωB97M-V_kJ_per_mol": -150.3, "centre": "In6", "centre's_charge": 1.59, "centre's_neighbours": [{"atoms": "In6–N5", "group": "NH₃(In), which leaves", "length_ang": 6.296, "bond_order": 0, "charge": -0.81, "hydrogen_bonds_accepted": 0}, {"atoms": "In6–O7", "group": "OH₂", "length_ang": 2.284, "bond_order": 0.27, "charge": -0.78, "hydrogen_bonds_accepted": 0}, {"atoms": "In6–O8", "group": "OH", "length_ang": 2.098, "bond_order": 0.48, "charge": -0.94, "hydrogen_bonds_accepted": 1}, {"atoms": "In6–F9", "group": "F", "length_ang": 2.115, "bond_order": 0.4, "charge": -0.75, "hydrogen_bonds_accepted": 0}, {"atoms": "In6–O11", "group": "OH", "length_ang": 2.078, "bond_order": 0.56, "charge": -1.01, "hydrogen_bonds_accepted": 0}, {"atoms": "In6–O12", "group": "OH", "length_ang": 2.106, "bond_order": 0.47, "charge": -0.94, "hydrogen_bonds_accepted": 1}], "imaginary_modes_counted_as_real_per_cm": ["58i", "32i"]}], "barrier": {"at_25_C_kJ_per_mol": {"ωB97M-V": 67.2, "PBE0-D3(BJ)": 54.6, "r²SCAN-D4": 65.4, "LC-ωPBE-D3(BJ)": 64.4, "ωB97M-V in C-PCM": 66.1}, "range_over_the_methods_kJ_per_mol": 12.6, "that_range_as_percent_of_ωB97M-V's_barrier": 19, "by_ωB97M-V_it_runs": "from the reactants' complex to saddle 1", "its_parts_by_ωB97M-V_kJ_per_mol": {"energy_in_a_vacuum": 38.4, "the_continuum": 28.3, "zero_point_energy": 0.1, "thermal_enthalpy": -2.0, "minus_T_times_entropy": 2.4}, "the_same_rise_by_the_structures'_B3LYP-D4_kJ_per_mol": 60.7}, "rates": [{"celsius": 25, "barrier_by_ωB97M-V_kJ_per_mol": 67.2, "log10_of_the_rate_per_second_with_1_mol_per_L_of_etchant": {"ωB97M-V": 1.0, "PBE0-D3(BJ)": 3.2, "r²SCAN-D4": 1.3, "LC-ωPBE-D3(BJ)": 1.5, "ωB97M-V in C-PCM": 1.2}}, {"celsius": 80, "barrier_by_ωB97M-V_kJ_per_mol": 68.1, "log10_of_the_rate_per_second_with_1_mol_per_L_of_etchant": {"ωB97M-V": 2.8, "PBE0-D3(BJ)": 4.7, "r²SCAN-D4": 3.1, "LC-ωPBE-D3(BJ)": 3.2, "ωB97M-V in C-PCM": 3.0}}], "net_reaction": {"about": "That bond's reaction with the neutral reagent, between separate molecules in the continuum with no explicit water, each at 1 mol/L but for water, which is pure. The form of [OH][In]([OH])(<-[OH2])[NH][In]([OH])(<-[OH2])[F] that is used has NH₂(In)(In) and OH(In) in place of the named form's NH(In)(In) and OH₂(In), since none was found that is clearly lower by ωB97M-V. The form of [NH2][In]([OH])([OH])<-[OH2] that is used has NH₃(In) and OH(In) in place of the named form's NH₂(In) and OH₂(In), since none was found that is clearly lower by ωB97M-V. Against eight measured equilibria, ωB97M-V's net reactions are 28 kJ/mol (109%) too favourable for the four in which HF replaces a borate's OH, and 6 (47%) off on average for the rest.", "smiles": "O + [OH][In]([OH])(<-[OH2])[NH][In]([OH])(<-[OH2])[F] >> [NH2][In]([OH])([OH])<-[OH2] + [OH][In]([OH])(<-[OH2])[F]", "free_energy_at_25_C_kJ_per_mol": {"ωB97M-V": 5.7, "PBE0-D3(BJ)": 12.4, "r²SCAN-D4": 6.8, "LC-ωPBE-D3(BJ)": 9.4, "CCSD(T)": 5.0, "ωB97M-V in C-PCM": 8.1}, "energy_without_thermal_terms_by_ωB97M-V_kJ_per_mol": 33.3}, "starts_in_the_search": 11165, "series": ["M(OH)F(H₂O)–NHM(OH)₂(H₂O), in which what changes is the element M", "In(OH)F(H₂O)–NHIn(OH)₂(H₂O) with each etchant"], "structures_ang": {"the separate cluster": ["O -2.127 -0.376 -2.647", "In -0.504 0.228 -1.556", "O 1.014 1.348 -2.352", "O -1.374 1.549 -0.029", "N 0.334 -1.330 -0.322", "In 0.811 -0.813 1.726", "O -0.385 0.831 2.179", "O 2.775 -0.462 2.188", "F 0.061 -2.357 2.845", "H -2.226 0.202 -3.419", "H 0.667 1.909 -3.063", "H -2.342 1.480 0.020", "H -1.002 1.314 0.916", "H 1.187 -1.676 -0.775", "H -0.315 -2.125 -0.310", "H 3.305 -1.244 1.970", "H 0.121 1.525 2.629"], "the reactants' complex": ["O -1.950 -3.527 -0.104", "In -1.018 -1.699 0.225", "O 0.580 -2.410 1.472", "O -1.777 -0.384 1.698", "N 0.369 -0.750 -1.145", "In 0.487 1.458 -1.024", "O 0.102 1.383 1.275", "O 0.925 3.484 -0.645", "F 1.196 1.582 -3.019", "O 2.136 -0.380 1.902", "O 2.746 0.979 -0.339", "O -1.610 1.624 -1.487", "O -2.695 -0.663 -1.118", "H -2.787 -3.377 -0.568", "H 0.235 -2.785 2.296", "H -0.693 0.788 1.473", "H 1.556 -1.214 1.785", "H -2.781 -1.079 -1.989", "H 0.856 0.888 1.671", "H 3.193 1.806 -0.101", "H 1.164 3.902 -1.485", "H 0.105 -0.978 -2.107", "H -2.656 -0.071 1.434", "H 2.679 0.460 0.506", "H -2.023 2.347 -0.993", "H 2.678 -0.518 2.692", "H 1.303 -1.147 -1.016", "H -2.322 0.283 -1.290"], "saddle 1": ["O -2.113 -0.964 1.111", "In -0.973 -1.629 -0.513", "O -1.720 -3.500 -1.013", "O 0.550 -2.431 1.078", "N 0.617 -0.581 -1.404", "In -0.121 2.171 -0.070", "O -0.599 1.242 1.703", "O -1.709 2.034 -1.418", "F -0.099 4.174 0.447", "O 3.484 1.134 1.080", "O -2.398 -0.412 -1.928", "O 1.801 1.961 -0.815", "O 1.470 -0.309 2.357", "H -2.983 -0.684 0.792", "H -1.224 -3.857 -1.765", "H 0.950 -1.653 1.581", "H 2.873 1.521 0.384", "H 1.665 1.060 -1.189", "H -1.222 0.494 1.513", "H -3.337 -0.519 -1.709", "H -1.490 2.505 -2.237", "H 0.449 -0.525 -2.412", "H 0.131 -2.991 1.749", "H -2.177 0.569 -1.756", "H 0.707 0.310 2.156", "H 3.751 1.884 1.632", "H 1.470 -1.138 -1.296", "H 2.246 0.133 1.940"], "the products' complex": ["O 3.113 0.378 -1.414", "In 1.144 -0.393 -1.492", "O 0.904 -0.201 -3.596", "O -0.852 -1.102 -1.130", "N 1.939 -2.573 -1.531", "In -1.641 1.057 2.164", "O -2.420 0.450 0.104", "O -0.556 2.494 1.087", "F -0.920 1.678 4.053", "O 1.453 -0.526 0.799", "O -3.646 1.306 2.650", "O -0.666 -0.808 2.246", "O 0.327 1.750 -1.206", "H 3.275 0.897 -2.216", "H -1.777 -0.199 -0.403", "H -0.822 -1.921 -0.615", "H 0.040 -0.559 -3.846", "H 1.209 -3.251 -1.766", "H -3.272 -0.007 0.166", "H 0.141 2.877 1.641", "H 2.328 -2.853 -0.627", "H 0.617 -0.642 1.377", "H 2.683 -2.680 -2.225", "H -3.711 1.600 3.571", "H 1.910 0.256 1.145", "H -0.381 -0.983 3.155", "H -0.010 2.029 -0.278", "H -0.408 1.924 -1.814"]}, "run_times": ["search by a learned potential (OrbMol-v2) plus a model of solvation (28 atoms): 526 s on 32 vCPUs (AMD EPYC).", "convergence of saddles, with the descents to their ends, by B3LYP-D4 in C-PCM water, in PySCF, 2 runs (28 atoms): 520 to 830 s each on 16 vCPUs (AMD EPYC).", "relaxation of the lowest candidates by B3LYP-D4 in C-PCM water, in PySCF, 4 runs (28 atoms): 258 to 714 s each on 16 vCPUs (AMD EPYC, Intel Xeon).", "search by a learned potential (OrbMol-v2) plus a model of solvation, 10 runs (11 to 28 atoms): 42 to 925 s each on 16 vCPUs (AMD EPYC, Intel Xeon).", "vibrations by B3LYP-D4 in C-PCM water, in PySCF, 3 runs (28 atoms): 626 to 1,305 s each on 32 vCPUs (AMD EPYC, Intel Xeon).", "def2-TZVPD single points in PySCF, in four functionals in SMD water, and in ωB97M-V also in C-PCM and a vacuum, 5 runs (28 atoms): 681 to 1,010 s each on 8 vCPUs (AMD EPYC, Intel Xeon).", "relaxation of the lowest candidates by B3LYP-D4 in C-PCM water, in PySCF (17 atoms): 481 s on 8 vCPUs (AMD EPYC).", "vibrations by B3LYP-D4 in C-PCM water, in PySCF (17 atoms): 242 s on 16 vCPUs (AMD EPYC).", "relaxation of the lowest candidates by B3LYP-D4 in C-PCM water, in PySCF, 5 runs (3 to 11 atoms): 17 to 146 s each on 4 vCPUs (AMD EPYC, Intel Xeon).", "vibrations by B3LYP-D4 in C-PCM water, in PySCF, 4 runs (3 to 11 atoms): 7 to 174 s each on 4 vCPUs (AMD EPYC).", "search by a learned potential (OrbMol-v2) plus a model of solvation, 2 runs (3 to 9 atoms): 10 to 129 s each on 4 vCPUs (AMD EPYC).", "def2-TZVPD single points in PySCF, in four functionals in SMD water, and in ωB97M-V also in C-PCM and a vacuum, 5 runs (3 to 17 atoms): 18 to 519 s each on 4 vCPUs (AMD EPYC, Intel Xeon)."]}